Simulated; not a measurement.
{"formula": "GaMoF6", "space_group": "R-3", "property": "surface energy and band edges", "of": {"face": "(0 0 0 1)", "termination": "half a plane of Ga, with 3 F at 1.09 Å beneath it as cut"}, "method": {"name": "r²SCAN+U (U = 2.7 eV on Mo) on a slab, with HSE06 for the band edges that are marked so", "program": "dft", "known_error": "Magnets with a gap are untested, and on ten faces of other crystals ionisation energies were on average 0.8 eV too low in r²SCAN and 0.4 eV off in HSE06, and up to 1.7 and 1.1 too low. No slab in those tests had a U."}, "notes": ["Those differ slightly, which adds to the error of any difference between the runs, and can by itself fail a check.", "The slab was started in the crystal's magnetic order, and no other was tried at the face.", "The band edges are the crystal's own, and leave out the face's states in the gap.", "The moments are sizes, for each element's outermost atoms, however deep those lie. Each is within a sphere whose radius is about 0.4 of its atom's shortest bond, so a change in that bond at the face changes the value by that alone.", "The cut leaves half of one plane on each side, and a face that ends in a whole plane can have very different values.", "The cut breaks 13.5 Ga–F (1.89 Å) bonds per nm², for the two new faces together.", "With a U, the d or f electrons at a face may have several states, and no other was sought.", "The slab is bare and stoichiometric. A learned potential (PET-OMat) chose its cut and starting positions, from which r²SCAN+U relaxed it, with its middle held. A reconstruction may have been missed.", "The remaining notes are on the crystal's structure and ground state.", "The gap in r²SCAN+U may be too narrow, but a U on Mo or W can also open a gap in a crystal that is really a metal.", "r²SCAN+U can choose the wrong magnetic order, or give one to a crystal that really has none."], "caution": "The crystal's structure or ground state is in some doubt; see the notes after the results.", "values": {"surface_energy_J_per_m2": 1.46, "ionisation_energy_eV": 7.59, "electron_affinity_eV": 3.19, "ionisation_energy_hse06_eV": 7.26, "electron_affinity_hse06_eV": 2.92, "gap_at_face_eV": 1.67, "filled_surface_states_above_valence_top_eV": 0.78, "empty_surface_states_below_conduction_bottom_eV": 1.94, "tensile_surface_stress_averaged_over_directions_N_per_m": 0.2, "outer_atoms_move_out_from_slab_middle_A": {"Ga": 0.34}, "moment_within_spheres_of_topmost_atoms_μB": {"Mo": 0.99}, "their_moment_within_spheres_in_the_crystal_μB": {"Mo": 1.78}}, "structure": {"cell": {"a": 5.059, "c": 13.78}, "sites": [["Ga", "3a", 0, 0, 0], ["Mo", "3b", 0, 0, 0.5], ["F", "18f", 0.0181, 0.3748, 0.746]], "relaxed_in": "r²SCAN+U (U = 2.7 eV on Mo)", "starting_structure": "a calculated one, made by putting other elements into a structure from the Materials Project or the Crystallography Open Database and relaxing it with the learned potential PET-OMat", "slab": {"atoms": 80, "thickness_A": 23.0, "surface_cell": {"a": 5.06, "b": 8.76, "gamma": 90.0}}}, "ground_state": {"method": "r²SCAN+U", "program": "dft", "energy_above_hull_meV_per_atom": 0, "magnetic_order": "ferromagnetic", "kind_of_order_is_decided_in_this_method": false}, "notes_on_the_results": {"notes": ["The remaining notes are on the crystal's structure and ground state.", "The magnetic order is undecided, since the lowest states are too close to rank with confidence.", "The gap depends on the order: in r²SCAN+U and on the same k-points, another state, with opposed spins and no net moment, has a gap that is 0.12 eV wider."]}, "run_times": {"this_property": ["The learned potential PET-OMat, first guess at the structure, which DFT may not use (8 atoms): 7 s on 4 vCPUs (Intel Xeon).", "The learned potential PET-OMat, screening and relaxations of candidate slabs, 3 runs (at most 96 atoms): from 84 s (1 face) to 5.2 min (14 faces) on 16 vCPUs, summing to 8.7 min.", "r²SCAN+U relaxation in a fixed cell (24 atoms, 12 k-points, spin-polarised, cell with vacuum, 5 steps): 59 s on 4 vCPUs (Intel Xeon 6975P-C).", "r²SCAN+U relaxation in a fixed cell, 5 runs (spin-polarised, cell with vacuum): from 42 s (32 atoms, 12 k-points, 8 steps) to 73 s (80 atoms, 8 k-points, 4 steps) on 16 vCPUs (AMD EPYC), summing to 4.4 min.", "r²SCAN+U single point, 3 runs (spin-polarised): from 9 s (8 atoms, 112 k-points) to 55 s (24 atoms, 16 k-points, cell with vacuum) on 4 vCPUs, summing to 1.7 min.", "r²SCAN+U single point, 9 runs (spin-polarised): from 13 s (16 atoms, 72 k-points) to 65 s (80 atoms, 12 k-points, cell with vacuum) on 16 vCPUs (AMD EPYC), summing to 4.2 min.", "r²SCAN+U single point with band energies, 3 runs (spin-polarised, cell with vacuum): from 73 s (40 atoms, 16 k-points, bands at 38 k-points) to 4.2 min (80 atoms, 12 k-points, bands at 29 k-points) on 16 vCPUs (AMD EPYC), summing to 7.8 min.", "r²SCAN+U single point with band energies (8 atoms, 4×4×4 k-mesh, bands at 1 k-point, spin-polarised): 7 s on 4 vCPUs (AMD EPYC).", "HSE06 single point (8 atoms, 4×4×4 k-mesh, spin-polarised): 9 s on 16 vCPUs (AMD EPYC).", "PBEsol+U single point (8 atoms, 3×3×3 k-mesh, spin-polarised): 5 s on 4 vCPUs (AMD EPYC).", "HSE06 single point (8 atoms, 4×4×4 k-mesh, spin-polarised): 26 s on 16 vCPUs (AMD EPYC).", "HSE06 single point, 3 runs (spin-polarised, cell with vacuum): from 57 s (24 atoms, 9 k-points) to 3.3 min (48 atoms, 6 k-points) on 16 vCPUs (AMD EPYC), summing to 5.7 min.", "Together these used 8.6 vCPU-hours.", "These runs were for 3 cuts of its faces together."]}}